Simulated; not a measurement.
{"formula": "SrCa6O(PO4)4", "space_group": "R-3m", "property": "Seebeck coefficient against doping and temperature", "of": {"carriers": "electrons"}, "method": {"name": "Boltzmann equation at a constant relaxation time, on r²SCAN's bands with spin–orbit coupling", "program": "The DFT code and BoltzTraP2 26.3.1", "known_error": "In our only tests with gaps over 1 eV in r²SCAN, on three oxides and TiCoSb, whose gaps reach 2.2 eV, it fell short of all 14 measured coefficients, typically by a third. Our checks add no k-points between the lines that a note describes, so a value can occasionally be off by several times what they show, above all where many bands cross near an edge, as in a supercell."}, "notes": ["Each mass is that of one parabolic band with as many electrons and the same conductivity or Seebeck coefficient.", "The values without an axis are for grains of all orientations side by side.", "While one sign of carrier conducts, the coefficient depends on how the relaxation time changes with energy, and not on its length. The second set of values has scattering in proportion to the density of states, which in doped crystals missed measurements by more, nearly always falling short, and sometimes had the wrong sign.", "The highest power factor is sought among the dopings of 10¹⁷ to 10²¹ per cm³ that give the coefficient the carriers' own sign, and leave the Fermi level within 0.5 eV of the gap.", "Doping only moves the Fermi level in the static crystal's bands, which is crude at 10²¹ per cm³. Phonon drag and polarons are left out, and whether the crystal can be so doped or so heated isn't calculated.", "The remaining notes are on the crystal's structure and ground state.", "The gap in r²SCAN is typically 20 to 30% too narrow, by our tests."], "structure": {"cell": {"a": 7.046, "c": 25.005}, "sites": [["Sr", "3a", 0, 0, 0], ["Ca", "18h", 0.1556, 0.8444, 0.4358], ["P", "6c", 0, 0, 0.1323], ["P", "6c", 0, 0, 0.3177], ["O", "3b", 0, 0, 0.5], ["O", "6c", 0, 0, 0.1942], ["O", "6c", 0, 0, 0.3798], ["O", "18h", 0.1191, 0.8809, 0.1133], ["O", "18h", 0.1186, 0.8814, 0.7039]], "relaxed_in": "r²SCAN", "starting_structure": "a guess, made by putting other elements into another crystal's structure, and relaxing or resizing it with learned potentials"}, "values": {"net_doping_per_cm3": [1e+18, 1e+19, 1e+20, 1e+21], "seebeck_coefficient_microvolt_per_K": {"300 K": [-430, -238, -83, -16], "600 K": [-522, -325, -146, -33], "900 K": [-575, -378, -190, -48]}, "seebeck_coefficient_with_scattering_by_density_of_states_microvolt_per_K": {"300 K": [-383, -193, -51, 11], "600 K": [-469, -273, -98, 11], "900 K": [-518, -321, -134, 6]}, "seebeck_coefficient_by_axis_microvolt_per_K": {"a": {"300 K": [-431, -238, -84, -23], "600 K": [-523, -327, -148, -43], "900 K": [-579, -381, -194, -59]}, "c": {"300 K": [-430, -237, -82, 3], "600 K": [-519, -323, -142, -3], "900 K": [-567, -370, -180, -13]}}, "conductivity_over_relaxation_time_1e18_per_ohm_m_s": {"300 K": [0.044, 0.44, 4.1, 24], "600 K": [0.041, 0.41, 3.8, 23], "900 K": [0.037, 0.37, 3.5, 22]}, "conductivity_over_relaxation_time_by_axis_1e18_per_ohm_m_s": {"a": {"300 K": [0.044, 0.44, 4.1, 27], "600 K": [0.041, 0.41, 3.9, 26], "900 K": [0.038, 0.38, 3.6, 25]}, "c": {"300 K": [0.044, 0.44, 4.1, 19], "600 K": [0.041, 0.41, 3.8, 18], "900 K": [0.037, 0.36, 3.4, 16]}}, "fermi_level_above_the_conduction_band_bottom_eV": {"300 K": [-0.06, 0.0, 0.12, 0.45], "600 K": [-0.19, -0.06, 0.1, 0.44], "900 K": [-0.33, -0.15, 0.06, 0.42]}, "conductivity_mass_in_electron_masses": {"300 K": [0.64, 0.64, 0.69, 1.2], "600 K": [0.69, 0.69, 0.73, 1.2], "900 K": [0.75, 0.76, 0.8, 1.3]}, "seebeck_mass_in_electron_masses": {"300 K": [0.61, 0.61, 0.63, 0.53], "600 K": [0.62, 0.62, 0.63, 0.54], "900 K": [0.63, 0.63, 0.63, 0.54]}, "highest_power_factor_over_relaxation_time_1e10_W_per_m_K2_s": {"300 K": 3.1, "600 K": 8.2, "900 K": 13}, "doping_at_that_power_factor_per_cm3": {"300 K": 4e+19, "600 K": 1e+20, "900 K": 2e+20}, "seebeck_coefficient_at_that_power_factor_microvolt_per_K": {"300 K": -136, "600 K": -143, "900 K": -156}, "gap_of_these_bands_eV": 4.89}, "ground_state": {"method": "r²SCAN", "program": "dft", "energy_above_hull_meV_per_atom": 0, "magnetic_order": "none"}, "notes_on_the_results": {"notes": ["The bands have a gap of 4.89 eV, against a gap of 4.89 eV without spin–orbit coupling.", "Within 0.3 eV of their bottom, the conduction bands have minima at Γ (one valley).", "The sums count the calculated bands' states within 1.2 eV of the band edges, with BoltzTraP2's limit on the Fermi function's argument (fd._FD_XMAX) set to 60. For the second set, our script finds the mean squared velocity at each energy in bins of 0.005 meV, on up to eight randomly shifted k-meshes.", "BoltzTraP2 interpolated the bands from 280 k-points that symmetry leaves distinct, and misses further points near the edges by about 1 meV. The crystal's lattice planes lie up to 8.3 Å apart, so each k-point near a band edge was put on a line of 16 across the zone, at right angles to those planes. As a check, the sums were repeated with lines of half as many, and with a Fourier series that is smoother from one line to the next, each time with other random shifts. That changes the given tables of Seebeck coefficients and conductivities by 1% or less, with a coefficient's size taken as at least 86 μV/K and at most 500."]}, "run_times": {"this_property": ["r²SCAN+SOC single point with band energies, 3 runs (28 atoms, 36 k-points): from 12 s (bands at 3 k-points) to 45 s (bands at 50 k-points) on 16 vCPUs (AMD EPYC), summing to 79 s.", "r²SCAN+SOC single point with band energies, 2 runs (28 atoms, 36 k-points): 1.9 min (bands at 123 k-points) and 2.1 min (bands at 122 k-points) on 16 vCPUs (Intel Xeon).", "BoltzTraP2, band interpolation and Boltzmann transport, 3 runs (28 atoms, 9 bands): from 11 s (144 irreducible k-points) to 15 s (280 irreducible k-points) on 4 vCPUs (AMD EPYC), summing to 37 s.", "BoltzTraP2, band interpolation and search for valleys (28 atoms, 9 bands, 41 irreducible k-points): 3 s on 4 vCPUs (AMD EPYC).", "Together these used 89 vCPU-minutes."]}}